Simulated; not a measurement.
{"formula": "Ca4AgCd3", "space_group": "R-3m", "property": "Bader charges", "method": {"name": "r²SCAN, with Bader's analysis of the density", "program": "our DFT code", "known_error": "In our tests on over 100 crystals, our DFT code's and VASP's mean charges of an element differed by 0.01 e in the median, and by about 0.3 e at most, in perchlorates, where our DFT code's match a calculation with all the electrons."}, "notes": ["A Bader charge is not an oxidation state: in a salt it's usually smaller, and in an alloy it also counts how the atoms share the space.", "Our own script averages the atoms' charges, and gives any maximum of the density on a bond between two like atoms of a non-metal or metalloid to those atoms.", "Electrons between the atoms, as in an electride, count as an atom's unless the density has a maximum there."], "structure": {"cell": {"a": 5.35, "c": 26.227}, "sites": [["Ca", "6c", 0, 0, 0.1229], ["Ca", "6c", 0, 0, 0.3731], ["Ag", "3a", 0, 0, 0], ["Cd", "3b", 0, 0, 0.5], ["Cd", "6c", 0, 0, 0.2475]], "relaxed_in": "r²SCAN", "starting_structure": "a calculated one from the Alexandria database"}, "values": {"mean_charges_e": {"Ca": 1.32, "Ag": -1.41, "Cd": -1.29}, "mean_basin_volumes_Å3": {"Ca": 15.8, "Ag": 37.7, "Cd": 38.7}}, "ground_state": {"method": "r²SCAN", "program": "our DFT code", "energy_above_hull_meV_per_atom": 15, "magnetic_order": "none"}, "run_times": {"this_property": ["Our DFT code, r²SCAN single point with Bader charges (8 atoms, 500 k-points): 27 s on 4 vCPUs (Intel Xeon)."]}}